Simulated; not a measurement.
{"formula": "PbNpBO6", "space_group": "C2", "property": "spin–orbit splittings at the band edges", "method": {"name": "r²SCAN with spin–orbit coupling", "program": "dft", "known_error": "In our tests on 11 semiconductors with no atom heavier than tellurium, r²SCAN's split-off energies were typically 5% under the measured ones (in Carrier and Wei, arXiv:cond-mat/0403409), while its gaps are usually too narrow, and its spin splittings have had only one test against measurement (Sakano et al., arXiv:1205.3005)."}, "notes": ["The bands, and so the gap, were made self-consistent with spin–orbit coupling, with no atom moved.", "Coordinates of k are in the reciprocal axes of the conventional cell.", "The remaining notes are on the crystal's structure and ground state.", "Where empty 5f levels set the gap, that in r²SCAN can be far narrower than a hybrid functional's, and we haven't tested it against measurement.", "With spin–orbit coupling a gap in r²SCAN is usually too narrow, so it needn't be nearer the real one than the gap without."], "caution": "Some of these results are doubtful; see the notes after them.", "structure": {"cell": {"a": 4.588, "b": 10.101, "c": 5.264, "beta": 96.22}, "sites": [["Pb", "2a", 0, 0, 0], ["Np", "2b", 0, 0.7274, 0.5], ["B", "2b", 0, 0.4552, 0.5], ["O", "4c", 0.1524, 0.5477, 0.3358], ["O", "4c", 0.2226, 0.3754, 0.6513], ["O", "4c", 0.2358, 0.7393, 0.7951]], "relaxed_in": "r²SCAN", "starting_structure": "a calculated one from the Alexandria database"}, "values": {"r²SCAN_gap_without_the_coupling_eV": 0.79, "r²SCAN_gap_with_the_coupling_eV": 0.64, "valence_top_at": "near k = (0, 0.23, 0.5)", "conduction_bottom_at": "near k = (0.27, 0.02, −0.04)", "valence_spin_splitting_meV": 66, "valence_spin_splitting_coefficient_α_eV_Å": 0.27, "conduction_spin_splitting_meV": 65}, "ground_state": {"method": "r²SCAN", "program": "dft", "energy_above_hull_meV_per_atom": 126, "magnetic_order": "none"}, "notes_on_the_results": {"notes": ["r²SCAN's gap with the coupling, 0.64 eV, is well under HSE06's with spin–orbit coupling, 1.76, which can make the spin splittings many times too large.", "Without the coupling, neither edge is a threefold level that lies clear of the other bands, so no split-off energy is given.", "Spins at the valence edge: the band's two branches lie 66 meV apart. The edge lies 0.143 Å⁻¹ from the zone-boundary point k = (0, 0, 0.5), where time reversal makes them meet, and 23 meV higher than the band there. Near that point they part by 2αk, with a linear coefficient α of 0.27 eV Å along [0 1 0], 0.21 roughly along [1 0 −1], and 0.08 at right angles to both. The spins mix Rashba's pattern with Dresselhaus's. Their component along any one axis makes up at most 61% of their squared length, with each direction of k weighted by its splitting squared. Rashba's pattern makes up 17% of the spins' squared length, with the same weights.", "Spins at the conduction edge: the band's two branches lie 65 meV apart, with their spins roughly along [2 0 3]. The edge is a valley away from the k-points at which time reversal makes them meet, so it has no linear coefficient. Of such points the band comes nearest to the edge at Γ, 42 meV higher, near which its branches part by 2αk, with α of 0.14 eV Å roughly along [3 0 −1], 0.11 along [0 1 0], and next to nothing at right angles to both."]}, "run_times": {"this_property": ["r²SCAN+SOC single point with band energies (9 atoms, 120 k-points, with a search for the band edges over many further k-points): 75 s on 16 vCPUs (Intel Xeon)."]}}